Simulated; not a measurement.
{"formula": "Na3Ho3HfS8", "space_group": "R-3m", "property": "relaxed structure and formation energy", "method": {"name": "r²SCAN", "program": "our DFT code", "known_error": "On compounds of trivalent lanthanides with 4f in the core in our tests, it missed measured volumes by 1.5% and five formation enthalpies by 0.1 eV per atom on average. Its competing phases and elements may have used any of our builds. Put on one zero, their energies agreed within 0.13 meV per atom in nine of ten, but about one magnetic run in fifty ended in another state."}, "notes": ["A learned potential took the relaxation's first steps, and DFT finished it. No distortion of lower symmetry was looked for, except any that an order of spins or orbitals brings, so the crystal may be unstable against one.", "The values with spin–orbit coupling rest on a further run, with no atom moved. All the others leave it out.", "The hull is built from a list of measured and predicted phases of these elements, in the same method. Most of those were relaxed by a learned potential and then loosely by DFT, which in a few left the potential's cell as it was.", "A label such as S1 counts that element's sites, in the structure's order.", "The formation energy is relative to bcc Na, hcp Ho (taken without spin, though weak 5d moments would lower that metal by about 20 meV per atom in r²SCAN with 4f frozen), hcp Hf and orthorhombic S₈.", "Our list of phases has no other structure of this formula, so none was compared.", "Ho is calculated as trivalent, with its 4f electrons held in the core, so their moment and levels are left out. Its PAW file is pslibrary's, regenerated with an added f projector that was set by agreement with VASP.", "Holding 4f in the core leaves false steps in formation energy from one lanthanide to the next. The energy above the hull mostly cancels these steps. A frozen 4f shell overstates the lanthanides' contraction. In our r²SCAN tests against measured cells, insulators' volumes were typically 2% too large with Pr or Nd and 1 to 2% too small with Dy to Tm, against 0.5% too large with Y, La or Lu.", "The gap in r²SCAN is usually too narrow, but the 4f levels that are left out, above all Pr's and Tb's, can really lie inside a wide gap, and make the real one narrower still.", "Its values with spin–orbit coupling are our DFT code's without it, plus the changes that VASP finds in r²SCAN, since our DFT code can't add it with our PAW files that hold 4f electrons in the core."], "values": {"formation_energy_eV_per_atom": -2.083, "energy_above_hull_meV_per_atom": 0, "band_gap_eV": 2.32, "gap_is_direct": true, "least_direct_gap_eV": 2.32, "density_g_per_cm3": 4.74, "volume_Å3_per_atom": 23.32, "magnetic_order_without_4f_moments": "none", "formation_energy_with_spin_orbit_eV_per_atom": -2.077, "band_gap_with_spin_orbit_eV": 2.25, "least_direct_gap_with_spin_orbit_eV": 2.25, "dimensions_of_bonding": 3, "is_polar": false, "nearest_neighbours_Å": {"Hf–S": 2.58, "Ho–S": 2.71, "Na–S": 2.89}, "neighbours": {"Na": "6 S at 2.89 Å [NaS₆ octahedron, angles 79 to 101°]", "Ho": "6 S (2 at 2.71 and 4 at 2.73 Å) [HoS₆ octahedron, angles 83 to 97°]", "Hf": "6 S at 2.58 Å [HfS₆ octahedron]", "S1": "3 Ho at 2.71 Å and 3 Na at 2.89 Å", "S2": "1 Hf at 2.58 Å, 2 Ho at 2.73 Å and 2 Na at 2.89 Å"}, "shortest_distances_of_other_pairs_Å": {"Na–Na": 3.89, "Ho–Ho": 3.89, "Ho–Hf": 3.89}, "lowest_mixture_of_other_formulas": [{"formula": "NaHoS2", "space_group": "R-3m", "share_of_atoms": 0.8, "formation_energy_eV_per_atom": -2.152, "structure_is_from": "the Materials Project"}, {"formula": "HfS2", "space_group": "P-3m1", "share_of_atoms": 0.2, "formation_energy_eV_per_atom": -1.804, "structure_is_from": "the Materials Project"}], "energy_above_that_mixture_meV_per_atom": -1}, "structure": {"cell": {"a": 7.787, "c": 19.986}, "sites": [["Na", "9d", 0.5, 0, 0.5], ["Ho", "9e", 0.5, 0, 0], ["Hf", "3a", 0, 0, 0], ["S", "6c", 0, 0, 0.2576], ["S", "18h", 0.1579, 0.8421, 0.0724]], "relaxed_in": "r²SCAN", "before_relaxation": {"source": "a calculated one from the Alexandria database", "space_group": "R-3m", "cell": {"a": 7.809, "c": 20.265}, "sites": [["Na", "9d", 0.5, 0, 0.5], ["Ho", "9e", 0.5, 0, 0], ["Hf", "3a", 0, 0, 0], ["S", "6c", 0, 0, 0.2581], ["S", "18h", 0.1577, 0.8423, 0.0718]]}}, "notes_on_the_results": {"notes": ["Through its 6 S, Na shares edges with 4 Na, 4 Ho and 2 Hf, and corners with 6 Ho. Through its 6 S, Ho shares edges with 4 Na, 4 Ho and 2 Hf, and corners with 6 Na. Through its 6 S, Hf shares edges with 6 Na and 6 Ho.", "No moments survive from a start with parallel spins.", "The band gap is direct, at Γ.", "In VASP's r²SCAN, the gap with spin–orbit coupling is 2.26 eV, against 2.33 eV without it."]}, "run_times": {"relaxation_and_ground_state": ["The learned potential PET-OMat, first guess at the structure, which DFT may not use (15 atoms): 6 s on 4 vCPUs (AMD EPYC).", "Our DFT code, r²SCAN single point, 2 runs (15 atoms): 16 s (3×3×3 k-mesh, spin-polarised) and 26 s (5×5×5 k-mesh) on 4 vCPUs (Intel Xeon).", "Our DFT code, r²SCAN relaxation (15 atoms, 3×3×3 k-mesh, 5 steps): 16 s on 4 vCPUs (Intel Xeon).", "Our DFT code, r²SCAN single point with band energies, 2 runs (15 atoms, 3×3×3 k-mesh): 14 s (bands at 3 k-points) and 31 s (bands at 39 k-points) on 4 vCPUs (Intel Xeon)."]}}